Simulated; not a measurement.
{"formula": "BiO(IO3)", "space_group": "Pca2_1", "property": "electric field gradients and quadrupole couplings", "method": {"name": "r²SCAN+rVV10", "program": "dft", "known_error": "In our tests on 74 crystals, 83 quadrupole couplings of various elements lay typically 10% from the measured ones, and within 25% four times in five, though small ones can be far off."}, "notes": ["The gradients are for atoms at rest. Vzz is the tensor's principal value of largest size. A coupling is the size of eQVzz/h, for the isotope's tabulated quadrupole moment Q (Stone, IAEA, INDC(NDS)-0833, 2021, and for Bi arXiv:2503.19488). A site's number counts its element's sites in the structure's order. The gradients are calculated with harder PAW data than usual, which can change the gradients at elements other than Bi by about a tenth.", "Spin–orbit coupling is left out, which can move the gradients at and beside Bi and I. In our tests it moved some heavy elements' by next to nothing, and Bi's in Bi₂Se₃ by over half.", "The remaining notes are on the crystal's structure and ground state.", "Without spin–orbit coupling, a wide gap in r²SCAN+rVV10 of an oxide of Bi is typically within about 10% of the measured edge of absorption.", "With spin–orbit coupling a gap in r²SCAN+rVV10 is usually too narrow, so it needn't be nearer the real one than the gap without."], "caution": "Some of these results are doubtful; see the notes after them.", "structure": {"cell": {"a": 5.621, "b": 11.016, "c": 5.702}, "sites": [["Bi", "4a", 0.016, 0.1102, 0], ["I", "4a", 0.0021, 0.368, 0.4776], ["O", "4a", 0.1177, 0.2189, 0.3859], ["O", "4a", 0.1531, 0.7017, 0.227], ["O", "4a", 0.2398, 0.001, 0.7359], ["O", "4a", 0.2418, 0.4315, 0.1342]], "relaxed_in": "r²SCAN+rVV10", "starting_structure": "a measured one from the Crystallography Open Database"}, "values": {"sites": {"Bi": {"Vzz_1e21_V_per_m2": 19.7, "asymmetry": 0.97, "isotope": "209Bi", "quadrupole_coupling_size_MHz": 201, "highest_NQR_line_MHz": 30.8}, "I": {"Vzz_1e21_V_per_m2": -56.9, "asymmetry": 0.05, "isotope": "127I", "quadrupole_coupling_size_MHz": 947, "highest_NQR_line_MHz": 284}, "O1": {"Vzz_1e21_V_per_m2": 14.1, "asymmetry": 0.39, "isotope": "17O", "quadrupole_coupling_size_MHz": 8.74, "highest_NQR_line_MHz": 2.55}, "O2": {"Vzz_1e21_V_per_m2": 13.8, "asymmetry": 0.06, "isotope": "17O", "quadrupole_coupling_size_MHz": 8.53, "highest_NQR_line_MHz": 2.56}, "O3": {"Vzz_1e21_V_per_m2": 2.6, "asymmetry": 0.36, "isotope": "17O", "quadrupole_coupling_size_MHz": 1.61, "highest_NQR_line_MHz": 0.471}, "O4": {"Vzz_1e21_V_per_m2": 13.9, "asymmetry": 0.15, "isotope": "17O", "quadrupole_coupling_size_MHz": 8.59, "highest_NQR_line_MHz": 2.56}}}, "ground_state": {"method": "r²SCAN+rVV10", "program": "dft", "energy_above_hull_meV_per_atom": 0, "magnetic_order": "none"}, "notes_on_the_results": {"notes": ["By Löwdin's projections, Bi's p orbital along the axis of Vzz holds 0.50 electrons, and the two across it 0.54 each on average. These counts move charge from anions to cations, so they compare only between sites with like neighbours, and to about 0.03 electron. In our tests an imbalance of under 0.2 electron followed the gradient poorly.", "Where the asymmetry is near 1, Vzz's sign and axis say little."]}, "run_times": {"this_property": ["r²SCAN+rVV10 single point with electric field gradients (24 atoms, 120 k-points, 800 eV cutoff): 58 s on 16 vCPUs (AMD EPYC).", "r²SCAN+rVV10 single point (24 atoms, 120 k-points): 22 s on 16 vCPUs (AMD EPYC).", "Together these used 21 vCPU-minutes."]}}